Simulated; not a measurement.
{"title": "A matched pair for the selective deposition of Mo: MoCl₅, with Si(nPr)(OMe)₃ as the inhibitor, on TaN(100) and on SiO₂", "precursor": "MoCl₅ [molybdenum pentachloride]", "inhibitor": "Si(nPr)(OMe)₃ [trimethoxy(propyl)silane]", "co-reactant": "H₂ [hydrogen]", "series": ["Selective deposition: MoCl₅ [molybdenum pentachloride], after Si(nPr)(OMe)₃ [trimethoxy(propyl)silane], on two surfaces. The first is each member in turn, and the second is amorphous SiO₂ with 4.1 OH per nm²", "Selective deposition: MoCl₅ [molybdenum pentachloride], after each inhibitor, on two surfaces. The first is bare cubic TaN(100), distorted, and the second is amorphous SiO₂ with 4.1 OH per nm²"], "method": "Plane-wave PAW DFT, on periodic slabs. Learned potentials quenched any glass and proposed the poses and paths, and r²SCAN+rVV10 refined the lowest, so it gives the structures, bond lengths and charges. The other functionals' energies are single points on those structures, with hybrids only where the slab has a gap. A lower pose or path may exist, and only a few sorts of first reaction were searched. On a layer those were up to three sorts at what is left of the surface, and one attack on the inhibitor.", "known_errors": "Such calculations failed our test of whether they predict a measured selectivity. A kinetic rule, which we fixed beforehand, turned their energies into a call of growth on one surface, on the other, or with no selectivity. It was right for 22 of 50 published cases (44%), where always saying “no selectivity” is right for 25. Of the 25 selective cases it got 6 and had 3 backwards, and it called 9 of the other 25 selective. Where all the functionals agreed it was right for 19 of 38. On 24 further cases it got 11, as does that same guess. This tests the slabs, the energies and that rule together, and says nothing of any one energy's accuracy. The simpler comparisons of rates that are given here weren't tested themselves, and neither they nor the methods' agreement should be read as a forecast of whether or where a film grows. Each surface is one small, ideal patch, which is taken to stay as it is. A rate is that of the most reactive site that was found, however scarce, so a face with few such sites can seem as reactive as one with many. Steps, grain boundaries, dirt, later reactions, the precursor's decomposition in the gas and the growth of nuclei are left out, so a ratio of first steps' rates isn't a film's selectivity. This method's transition states missed our check against measurements: r²SCAN+rVV10 put 18 of 19, mostly of small molecules on silicon and metals, lower against the gas than experiments do, and was off by 0.38 eV on average (76% of their mean size, or 3.7 decades in a rate at 250 °C), and rev-vdW-DF2 by 0.30 eV (59%). A second check judged r²SCAN+rVV10's mean errors by pass marks that we fixed beforehand. Its measurements are mostly of small molecules, and its desorptions mostly of weakly bound ones, near 200 K. The 55 free-energy barriers to desorption from metals were 22% off, mostly too high, which passes, but is no better than guessing one value for all (rev-vdW-DF2 was 30% off, mostly too low, and misses). Without Au and Ag r²SCAN+rVV10's error is 32%, which would miss. The 31 on bare oxides and graphite were 18% off, which passes (rev-vdW-DF2 was 29% off, and misses). The 20 prefactors of desorption were 1.5 decades off, mostly too high, which only just passes, but is no better than guessing one value for all. The 16 free-energy barriers to a first reaction on metals were 26% off, mostly too low, which misses (rev-vdW-DF2 was 26% off, mostly too low, and misses). The 14 free-energy barriers to a layer's decomposition on metals were 51% off, mostly too high, which misses, and is no better than guessing one value for all (rev-vdW-DF2 was 50% off, and misses). The worst was four times too high, in a perfect layer that left its fragments no free site, and 3 more layers gave no value. The 10 chances that a precursor reacts at a collision were 4.2 decades off, too high in 8, which misses, and is no better than guessing one value for all (rev-vdW-DF2 was 4.0 decades off, too high in 8, and misses). About half of those references are our estimates from the dose that saturates a face, whereas the calculation is for its best site. The 12 chances that H₂ or CH₄ reacts at a collision with a metal were 1.6 decades off, too high in 12, which passes (rev-vdW-DF2 was 1.0 decades off, too high in 10, and passes). The 43 full layers' densities were 27% off, which misses. On metals the outcome was right for 42 of 43 molecules that react on heating, and 18 of 27 that leave whole, which misses. Another 5 of its slowest cases hadn't ended. No rate was checked for a precursor of Mo, Ru or Hf, on a native oxide, or for any precursor on a layer. The TaN(100) slab isn't in its lowest form. The values here count from the slab as it was prepared, unless they say otherwise. We didn't test whether a state has taken a lower form. Our TaN(100) has only three planes, which may be too few. The SiO₂ slab isn't in its lowest form. The values here count from the slab as it was prepared, unless they say otherwise.", "definitions": "Energies are electronic ones, in eV, with no zero-point term. A binding energy, a top and a reaction energy count from the surface and the molecule apart, and are negative where they lie lower. A reaction's top is its highest saddle, or what stands in for one, and its products may lie higher still. Its barrier is that top above the whole molecule's bound state, as it's given. No barrier was searched between that state and the gas or a path's start, so the desorption barrier is taken as the binding's size. A reaction's values are those of the site where its path was followed, and its product may lie lower at another. A table of the fastest reaction's rates takes each method's own fastest at each temperature. But on a layer each reaction's way in from the gas was followed too, and gives the top where it's the harder step. A layer's loss counts from the intact layer, with any co-reactant apart. It's that of one of the better-held molecules, so a weaker one may go sooner, and the last ones later. A method that has no value for it is given r²SCAN+rVV10's in the fates. Those and the uptakes are a freshly dosed layer's, before any co-reactant. A star marks what is bound to the surface, and ·H a molecule or ligand that has taken up a hydrogen.", "rates": {"about": "Rates are by transition-state theory, from each named method's energies on r²SCAN+rVV10's structures, with a value for each temperature. The spread is the range of the methods' logarithms. rev-vdW-DF2 and optB88-vdW are close kin, so their agreement shows little. Gases are ideal, with their translation, rigid rotation, symmetry number and spin. Calculated vibrations are r²SCAN+rVV10's harmonic ones, of the whole molecule and of the surface's light atoms that it engages. A small imaginary one counts as real, and any under 50 cm⁻¹ is raised to that. Vibrations from the clean face are r²SCAN+rVV10's harmonic ones for the same sort of state without the inhibitor, so they leave out any entropy that crowding takes. Estimated vibrations come from a rule of ours, which turns a gas's rigid motions into soft vibrations and is fitted to calculated ones, so their prefactors are only typical ones. On 919 calculated states, most of them outside that fit, it misses the free energy's thermal part by 12% on average (about 13-fold in a rate at 280 °C), and by far more with bulky ligands, so it's shifted to match a like calculated state where there is one. Every site is taken to cover 0.2 nm², to match the calculated one, to ignore its neighbours and to trap each molecule that strikes it while it's empty. Desorption follows from that by detailed balance. “At once” marks a constant over kT/h, about 10¹³ s⁻¹, where this theory fails and no spread is given. A reaction's rate is how fast an unreacted site is converted for good, if that were its only reaction. A product can fall back until its by-product leaves, or until a further step uses it up, which is assumed to take a second. Only the time that a site spends unreacted is counted, so a rate can exceed that step's. A layer's group that leaves as a molecule counts as lost only once it's in the gas. An H atom that splits off an arriving molecule on a metal is assumed not to return. The rate includes the wait for a molecule, so it can't exceed the collisions, and methods that all reach that limit may still differ on the barrier. Tunnelling, other conformers and a weakly bound molecule's free gliding are left out, so the spread isn't the whole error. These are single steps on an ideal face, and not rates of growth.", "celsius": [250, 400, 550], "pressures_Pa": {"precursor": 10, "inhibitor": 100, "co-reactant": 100}}, "surfaces": {"TaN(100)": {"is": "bare cubic TaN(100), distorted", "note": "Real cubic TaN has vacancies. This perfect, thin slab distorts, which lifts one top N in four and lowers the energy by about 0.17 eV for each top Ta. That pattern is this cell's, not a measured one, and an adsorbate can change it.", "work_function_eV": {"r²SCAN+rVV10": 3.34}}, "SiO₂": {"is": "amorphous SiO₂ with 4.1 OH per nm²", "note": "This is one patch of 1.5 nm² of one glass, whose sites differ from each other and from other patches'. It has strained small rings, and hollows about 5 Å deep.", "slab's_band_edges_from_the_vacuum_eV": {"r²SCAN+rVV10": {"highest_filled": -8.15, "lowest_empty": -1.93}, "HSE06-D3(BJ)": {"highest_filled": -9.09, "lowest_empty": -1.75}}}}, "precursor_on_the_clean_surfaces": {"TaN(100)": {"cell": "1.54 nm², 96 atoms before the gas, 3×3 k-points and 510 eV", "doubts": ["Some of these results are doubtful; see the notes after them."], "whole_molecule": {"held_by": "4 bonds between its Cl and the face's Ta and 1 bond between its Mo and the face's N", "shortest_distances_Å": {"its Cl to the face's Ta": 2.41, "its Mo to the face's N": 2.25}, "its_most_stretched_bond": "Mo–Cl, by 12%", "bader_charge_of_the_bound_molecule_e": -1.8, "binding_energy_eV": {"r²SCAN+rVV10": -8.25, "rev-vdW-DF2": -7.06, "optB88-vdW": -7.48, "spread": "1.19 eV (14%)"}, "vibrations": "calculated", "desorption": {"log10_prefactor_per_second_at_400_C": 19.1, "log10_rate_constant_per_second": {"r²SCAN+rVV10": [-59.0, -41.6, -30.5], "rev-vdW-DF2": [-47.5, -32.6, -23.2], "optB88-vdW": [-51.6, -35.8, -25.8], "spread": [11.5, 9.0, 7.3]}}}, "fastest_reaction_by_r²SCAN+rVV10_at_400_C": {"equation": "MoCl₅ → MoCl₄* + Cl*", "doubts": ["Some of these results are doubtful; see the notes after them."], "sort": "scission of its Mo–Cl bond", "lengths_at_its_top_Å": {"Mo–Cl, parting": 3.07}, "bader_charge_of_the_gas's_atoms_at_its_end_e": -2.02, "barrier_eV": {"r²SCAN+rVV10": 0.86, "rev-vdW-DF2": 0.47, "optB88-vdW": 0.74, "spread": "0.39 eV (45%)"}, "top_eV": {"r²SCAN+rVV10": -7.39, "rev-vdW-DF2": -6.59, "optB88-vdW": -6.74, "spread": "0.80 eV (11%)"}, "reaction_energy_eV": {"r²SCAN+rVV10": -8.53, "rev-vdW-DF2": -7.67, "optB88-vdW": -7.77, "spread": "0.86 eV (10%)"}, "vibrations": "calculated and estimated", "log10_prefactor_per_second_at_400_C": 12.7, "notes_on_the_results": {"doubts": ["A constrained structure stands in for its transition state, so its rate is rough. By r²SCAN+rVV10 at 400 °C its product mostly falls back, so its rate rests on the assumed further step, and would be higher if that is quicker."]}}, "log10_rate_of_the_fastest_reaction_per_site_per_second": {"r²SCAN+rVV10": [2.1, 1.6, 1.2], "rev-vdW-DF2": [4.1, 3.8, 3.2], "optB88-vdW": [2.3, 1.7, 1.3], "spread": [2.0, 2.2, 2.0]}, "notes_on_the_results": {"doubts": ["The face has rearranged under the bound molecule, in that 1 of its Ta–N bonds parted. The binding includes that, and no barrier to it was searched for."]}}, "SiO₂": {"cell": "1.45 nm², 101 atoms before the gas, 1×1 k-points and 540 eV", "whole_molecule": {"held_by": "1 bond between its Mo and the face's O and 1 hydrogen bond between its Cl and the face's H", "shortest_distances_Å": {"its Mo to the face's O": 2.28, "its Cl to the face's H": 2.11}, "bader_charge_of_the_bound_molecule_e": -0.04, "binding_energy_eV": {"r²SCAN+rVV10": -1.08, "rev-vdW-DF2": -0.9, "optB88-vdW": -1.18, "HSE06-D3(BJ)": -1.15, "spread": "0.28 eV (26%)"}, "vibrations": "calculated", "desorption": {"log10_prefactor_per_second_at_400_C": 17.6, "log10_rate_constant_per_second": {"r²SCAN+rVV10": [8.3, 10.4, 11.7], "rev-vdW-DF2": [10.0, 11.7, 12.8], "optB88-vdW": [7.4, 9.7, 11.1], "HSE06-D3(BJ)": [7.6, 9.9, 11.3], "spread": [2.6, 2.0, 1.7]}}}, "fastest_reaction_by_r²SCAN+rVV10_at_400_C": {"equation": "O–H* + MoCl₅ → O–MoCl₄* + HCl", "doubts": ["Some of these results are doubtful; see the notes after them."], "sort": "exchange of its Cl with the face's O–H", "lengths_at_its_top_Å": {"O–H, parting": 1.83, "H–Cl, forming": 1.31, "Mo–O, forming": 1.96}, "barrier_eV": {"r²SCAN+rVV10": 0.66, "rev-vdW-DF2": 0.6, "optB88-vdW": 0.56, "HSE06-D3(BJ)": 0.64, "spread": "0.10 eV (15%)"}, "top_eV": {"r²SCAN+rVV10": -0.41, "rev-vdW-DF2": -0.31, "optB88-vdW": -0.62, "HSE06-D3(BJ)": -0.51, "spread": "0.31 eV (76%)"}, "reaction_energy_with_the_by_product_in_the_gas_eV": {"r²SCAN+rVV10": -0.2, "rev-vdW-DF2": -0.15, "optB88-vdW": -0.4, "HSE06-D3(BJ)": -0.35, "spread": "0.25 eV (125%)"}, "the_same_with_the_product_settled_to_a_lower_form_which_the_rates_do_not_use_eV": {"r²SCAN+rVV10": -0.67, "rev-vdW-DF2": -0.5, "optB88-vdW": -0.65, "HSE06-D3(BJ)": -0.72, "spread": "0.22 eV (33%)"}, "desorption_barrier_of_the_by_product_eV": {"r²SCAN+rVV10": 0.34, "rev-vdW-DF2": 0.31, "optB88-vdW": 0.4, "HSE06-D3(BJ)": 0.37, "spread": "0.09 eV (26%)"}, "vibrations": "calculated", "log10_prefactor_per_second_at_400_C": 13.3, "notes_on_the_results": {"doubts": ["Another proposed path, which might be lower, came to nothing in DFT."]}}, "log10_rate_of_the_fastest_reaction_per_site_per_second": {"r²SCAN+rVV10": [3.1, 2.3, 1.8], "rev-vdW-DF2": [2.2, 1.6, 1.2], "optB88-vdW": [4.1, 3.7, 3.1], "HSE06-D3(BJ)": [3.8, 3.0, 2.4], "spread": [1.9, 2.1, 1.9]}, "other_reactions": [{"equation": "MoCl₅ → MoCl₄* + Cl*", "no_result": "DFT followed it, but its top, its product or its rate was unsound, so its values are left out. As calculated it wasn't clearly faster than those that are given, though it might be."}]}}, "inhibitor_on_the_clean_surfaces": {"TaN(100)": {"cell": "1.54 nm², 96 atoms before the gas, 3×3 k-points and 540 eV", "doubts": ["Some of these results are doubtful; see the notes after them."], "whole_molecule": {"held_by": "1 bond between its Si and the face's N and 3 bonds between its O and the face's Ta", "shortest_distances_Å": {"its Si to the face's N": 1.74, "its O to the face's Ta": 2.19}, "its_most_stretched_bond": "Si–O, by 15%", "bader_charge_of_the_bound_molecule_e": 0.0, "binding_energy_eV": {"r²SCAN+rVV10": -3.26, "rev-vdW-DF2": -2.81, "optB88-vdW": -3.03, "spread": "0.45 eV (14%)"}, "vibrations": "calculated", "desorption": {"log10_prefactor_per_second_at_400_C": 21.5, "log10_rate_constant_per_second": {"r²SCAN+rVV10": [-8.7, -1.9, 2.3], "rev-vdW-DF2": [-4.4, 1.4, 5.1], "optB88-vdW": [-6.5, -0.2, 3.7], "spread": [4.3, 3.3, 2.8]}}}, "fastest_reaction_by_r²SCAN+rVV10_at_400_C": {"equation": "Si(nPr)(OMe)₃ → C₆H₁₅O₃Si* + H*, by C–H scission, on the face's metal atoms", "doubts": ["Some of these results are doubtful; see the notes after them."], "sort": "scission of one of its C–H bonds on the face's metal atoms", "lengths_at_its_top_Å": {"C–H, parting": 1.49}, "bader_charge_of_the_gas's_atoms_at_its_end_e": -0.9, "barrier_eV": {"r²SCAN+rVV10": 1.19, "rev-vdW-DF2": 1.24, "optB88-vdW": 1.34, "spread": "0.15 eV (13%)"}, "top_eV": {"r²SCAN+rVV10": -2.07, "rev-vdW-DF2": -1.57, "optB88-vdW": -1.68, "spread": "0.50 eV (24%)"}, "reaction_energy_eV": {"r²SCAN+rVV10": -3.63, "rev-vdW-DF2": -2.99, "optB88-vdW": -3.19, "spread": "0.64 eV (18%)"}, "vibrations": "calculated", "log10_prefactor_per_second_at_400_C": 11.8, "notes_on_the_results": {"doubts": ["By r²SCAN+rVV10 at 400 °C its H could return within a second, so its rate holds only if that H is carried off."]}}, "log10_rate_of_the_fastest_reaction_per_site_per_second": {"r²SCAN+rVV10": [1.4, 3.7, 4.9], "rev-vdW-DF2": [0.9, 3.4, 4.5], "optB88-vdW": [-0.1, 2.6, 4.2], "spread": [1.5, 1.1, 0.7]}, "other_reactions": [{"equation": "Si(nPr)(OMe)₃ → C₆H₁₅O₃Si* + H*, by C–H scission, with the H going to the face's N", "r²SCAN+rVV10": {"top_eV": -1.71, "reaction_energy_eV": -2.79}, "notes_on_the_results": {"doubts": ["At 400 °C its product mostly falls back."]}}], "notes_on_the_results": {"doubts": ["The single point of the bound molecule has a force of 0.13 eV/Å, where the run that made its structure had 0.03. That run had no spin, and the single point has moments."]}}, "SiO₂": {"cell": "1.45 nm², 101 atoms before the gas, 1×1 k-points and 540 eV", "whole_molecule": {"held_by": "2 hydrogen bonds between its O and the face's H", "shortest_distances_Å": {"its O to the face's H": 1.68}, "bader_charge_of_the_bound_molecule_e": 0.07, "binding_energy_eV": {"r²SCAN+rVV10": -1.42, "rev-vdW-DF2": -1.36, "optB88-vdW": -1.7, "HSE06-D3(BJ)": -1.54, "ωB97M-V": -1.47, "spread": "0.34 eV (24%)"}, "vibrations": "calculated", "desorption": {"log10_prefactor_per_second_at_400_C": 20.3, "log10_rate_constant_per_second": {"r²SCAN+rVV10": [7.8, 10.6, 12.4], "rev-vdW-DF2": [8.5, 11.1, 12.8], "optB88-vdW": [5.2, 8.5, 10.7], "HSE06-D3(BJ)": [6.7, 9.7, 11.6], "ωB97M-V": [7.4, 10.3, 12.1], "spread": [3.3, 2.6, 2.1]}}}, "fastest_reaction_by_r²SCAN+rVV10_at_400_C": {"equation": "O–H* + Si(nPr)(OMe)₃ → O–Si(nPr)(OMe)₂* + MeOH", "sort": "exchange of its OMe with the face's O–H", "lengths_at_its_top_Å": {"O–H, parting": 1.36, "Si–O, parting": 1.78, "H–O, forming": 1.08, "Si–O, forming": 2.09}, "barrier_eV": {"r²SCAN+rVV10": 1.37, "rev-vdW-DF2": 1.32, "optB88-vdW": 1.45, "HSE06-D3(BJ)": 1.47, "ωB97M-V": 1.46, "spread": "0.15 eV (11%)"}, "top_eV": {"r²SCAN+rVV10": -0.06, "rev-vdW-DF2": -0.04, "optB88-vdW": -0.26, "HSE06-D3(BJ)": -0.07, "ωB97M-V": -0.01, "spread": "0.25 eV"}, "reaction_energy_with_the_by_product_in_the_gas_eV": {"r²SCAN+rVV10": -0.9, "rev-vdW-DF2": -0.85, "optB88-vdW": -1.02, "HSE06-D3(BJ)": -1.0, "ωB97M-V": -0.91, "spread": "0.17 eV (19%)"}, "desorption_barrier_of_the_by_product_eV": {"r²SCAN+rVV10": 0.4, "optB88-vdW": 0.43, "HSE06-D3(BJ)": 0.33, "ωB97M-V": 0.39}, "vibrations": "calculated", "log10_prefactor_per_second_at_400_C": 12.0}, "log10_rate_of_the_fastest_reaction_per_site_per_second": {"r²SCAN+rVV10": [-3.2, -3.2, -3.2], "rev-vdW-DF2": [-3.3, -3.3, -3.3], "optB88-vdW": [-1.6, -1.7, -2.0], "HSE06-D3(BJ)": [-3.0, -3.1, -3.1], "ωB97M-V": [-3.6, -3.6, -3.5], "spread": [2.0, 1.9, 1.5]}}}, "inhibitor_layers": {"TaN(100)": {"form": "a layer of SiC₆H₁₅O₃ from Si(nPr)(OMe)₃, held by Si–N, O–Ta and C–Ta bonds (Si(nPr)(OMe)₃ → SiC₆H₁₅O₃* + ½ H₂)", "doubts": ["Some of these results are doubtful; see the notes after them."], "molecules_in_the_cell": 2, "molecules_per_nm2": 1.3, "height_Å": 4.1, "bonds_to_the_face": {"Si–N": {"for_each_molecule": 1.0, "mean_Å": 1.78}, "C–Ta": {"for_each_molecule": 1.0, "mean_Å": 2.36}, "O–Ta": {"for_each_molecule": 3.0, "mean_Å": 2.18}}, "share_of_the_face_hidden_from_above": 0.72, "widest_opening_from_above_Å": 3.8, "widest_opening_with_one_missing_Å": 7.3, "energy_of_adding_the_first_eV": {"r²SCAN+rVV10": -3.09, "rev-vdW-DF2": -2.54, "optB88-vdW": -2.7, "spread": "0.55 eV (18%)"}, "notes_on_the_results": {"doubts": ["The program warned of the clean slab (uncompensated moments).", "The single point of the cell with 2 molecules lies 0.07 eV below its relaxation's last energy, so the two are in unlike electronic states."]}}, "SiO₂": {"form": "a layer of SiC₅H₁₃O₂ from Si(nPr)(OMe)₃, held by Si–O bonds, in place of some of the face's H (Si(nPr)(OMe)₃ + H* → SiC₅H₁₃O₂* + CH₄O)", "molecules_in_the_cell": 4, "molecules_per_nm2": 2.8, "height_Å": 4.7, "bonds_to_the_face": {"Si–O": {"for_each_molecule": 1.0, "mean_Å": 1.64}}, "hydrogen_bonds": {"the face's O–H to its O": {"for_each_molecule": 0.2, "mean_Å": 1.66}}, "share_of_the_face_hidden_from_above": 0.97, "widest_opening_from_above_Å": 0.7, "widest_opening_with_one_missing_Å": 4.2, "face's_protons_left_in_the_cell": {"O–H": 2}, "energy_of_adding_the_first_eV": {"r²SCAN+rVV10": -0.97, "rev-vdW-DF2": -0.94, "optB88-vdW": -1.12, "HSE06-D3(BJ)": -1.1, "ωB97M-V": -1.0, "spread": "0.18 eV (19%)"}, "loss_by_heat": {"equation": "C₅H₁₃O₂Si* + H* → C₃H₈ + C₂H₆O₂Si*", "doubts": ["The step C₅H₁₃O₂Si* + H* → C₃H₈ + C₂H₆O₂Si* uses up a cell's 2 remaining acidic H, so by itself it can take at most 2 of its 4 molecules, and only thins the layer.", "Some of these results are doubtful; see the notes after them."], "top_eV": {"r²SCAN+rVV10": 2.6, "rev-vdW-DF2": 2.54, "optB88-vdW": 2.65, "HSE06-D3(BJ)": 2.67, "ωB97M-V": 2.79, "spread": "0.25 eV (10%)"}, "reaction_energy_with_the_by_product_in_the_gas_eV": {"r²SCAN+rVV10": -0.63, "rev-vdW-DF2": -0.66, "optB88-vdW": -0.49, "HSE06-D3(BJ)": -0.66, "ωB97M-V": -0.55, "spread": "0.17 eV (27%)"}, "vibrations": "calculated", "log10_rate_per_molecule_per_second": {"r²SCAN+rVV10": [-11.5, -6.1, -2.7], "rev-vdW-DF2": [-10.9, -5.7, -2.3], "optB88-vdW": [-11.9, -6.5, -3.0], "HSE06-D3(BJ)": [-12.1, -6.6, -3.1], "ωB97M-V": [-13.3, -7.5, -3.8], "spread": [2.4, 1.8, 1.5]}, "notes_on_the_results": {"doubts": ["A stretch of its way has no located saddle, and a higher one may lie there.", "The step C₅H₁₃O₃Si* + H* → C₅H₁₄O₃Si uses up a cell's 2 remaining acidic H, so by itself it can take at most 2 of its 4 molecules, and only thins the layer.", "The layer is crowded, in that its weakest molecule gains 0.3 eV less than a lone one in r²SCAN+rVV10. Any one molecule's loss can relieve that, so a fast loss may only thin the layer."]}}, "loss_by_H₂": {"equation": "C₅H₁₃O₂Si* + H₂ → C₅H₁₄O₂Si + H*", "doubts": ["Some of these results are doubtful; see the notes after them."], "top_eV": {"r²SCAN+rVV10": 2.55, "rev-vdW-DF2": 2.5, "optB88-vdW": 2.57, "HSE06-D3(BJ)": 2.55, "ωB97M-V": 2.64, "spread": "0.14 eV (5%)"}, "reaction_energy_with_the_by_product_in_the_gas_eV": {"r²SCAN+rVV10": 2.1, "rev-vdW-DF2": 1.87, "optB88-vdW": 2.33, "HSE06-D3(BJ)": 1.99, "ωB97M-V": 2.19, "spread": "0.46 eV (22%)"}, "vibrations": "calculated", "log10_rate_per_molecule_per_second": {"r²SCAN+rVV10": [-22.1, -16.5, -12.9], "rev-vdW-DF2": [-21.6, -16.1, -12.6], "optB88-vdW": [-22.2, -16.6, -13.0], "HSE06-D3(BJ)": [-22.1, -16.5, -12.9], "ωB97M-V": [-22.9, -17.1, -13.5], "spread": [1.3, 1.0, 0.9]}, "notes_on_the_results": {"doubts": ["This is of H₂'s binding. No bound state of the whole molecule was found.", "The layer is crowded, in that its weakest molecule gains 0.3 eV less than a lone one in r²SCAN+rVV10. Any one molecule's loss can relieve that, so a fast loss may only thin the layer."]}}, "notes_on_the_results": {"doubts": ["By r²SCAN+rVV10 this form wouldn't be taken up in 100 s at 100 Pa and then stay for a second, between 100 and 300 °C, so the layer may not form."]}}}, "precursor_on_a_full_layer": {"TaN(100)": {"cell": "1.54 nm², with 146 atoms in the slab and its layer, 3×3 k-points and a cutoff of 540 eV", "whole_molecule": {"held_by": "bonding of its Cl to the face's Ta and bonding of its Mo to the face's N", "shortest_distances_Å": {"its Cl to the face's Ta": 2.39}, "height_of_its_Mo_above_the_undisturbed_layer's_highest_heavy_atom_Å": -2.5, "bader_charge_of_the_bound_molecule_e": -1.72, "binding_energy_eV": {"r²SCAN+rVV10": -6.41, "rev-vdW-DF2": -5.58, "optB88-vdW": -5.72, "spread": "0.83 eV (13%)"}, "vibrations": "estimated", "desorption": {"log10_prefactor_per_second_at_400_C": 19.6, "log10_rate_constant_per_second": {"r²SCAN+rVV10": [-40.8, -27.3, -18.8], "rev-vdW-DF2": [-32.7, -21.0, -13.7], "optB88-vdW": [-34.1, -22.1, -14.5], "spread": [8.1, 6.3, 5.1]}}}, "reactions": "No further reaction was searched, since in the learned potential the precursor reacts freely with the face itself. The products of scission of its Mo–Cl bond didn't keep their bonds as DFT relaxed them."}, "SiO₂": {"note": "These take the layer as given, though r²SCAN+rVV10 doesn't show it to stay at 250 or 400 or 550 °C.", "cell": "1.45 nm², with 181 atoms in the slab and its layer, 1×1 k-points and a cutoff of 540 eV", "not_searched": ["The clean face's reaction MoCl₅ → MoCl₄* + Cl* wasn't searched here."], "whole_molecule": {"held_by": "no bond or hydrogen bond, going by distances", "shortest_distances_Å": {"its Cl to an inhibitor's H": 2.76}, "height_of_its_Mo_above_the_undisturbed_layer's_highest_heavy_atom_Å": 1.6, "bader_charge_of_the_bound_molecule_e": -0.02, "binding_energy_eV": {"r²SCAN+rVV10": -0.54, "rev-vdW-DF2": -0.48, "optB88-vdW": -0.68, "HSE06-D3(BJ)": -0.62, "spread": "0.20 eV (37%)"}, "vibrations": "estimated", "desorption": {"log10_rate_constant_per_second": {"r²SCAN+rVV10": [12.7, "at once", "at once"], "rev-vdW-DF2": ["at once", "at once", "at once"], "optB88-vdW": [11.4, 12.6, "at once"], "HSE06-D3(BJ)": [11.9, 13.0, "at once"]}}}, "log10_rate_of_the_fastest_reaction_per_site_per_second": {"r²SCAN+rVV10": [-18.3, -14.4, -11.8], "rev-vdW-DF2": [-19.6, -15.4, -12.7], "optB88-vdW": [-17.2, -13.5, -11.1], "HSE06-D3(BJ)": [-19.8, -15.5, -12.7], "spread": [2.6, 2.0, 1.6]}, "other_reactions": [{"equation": "O–H* + MoCl₅ → O–MoCl₄* + HCl", "doubts": ["Its way in between the inhibitors wasn't followed all the way from the gas, and may have a higher point."], "r²SCAN+rVV10": {"top_eV": 2.46, "reaction_energy_with_the_by_product_in_the_gas_eV": 1.54}, "notes_on_the_results": {"doubts": ["In DFT its products didn't keep the equation's bonds while they lay together on the surface, so only their energy apart is given."]}}]}}, "precursor_on_a_layer_with_one_molecule_missing": {"TaN(100)": {"cell": "1.54 nm², with 121 atoms in the slab and its layer, 3×3 k-points and a cutoff of 540 eV", "not_searched": ["No further reaction was searched, since in the learned potential the precursor reacts freely with the face itself."], "whole_molecule": {"held_by": "bonding of its Cl to the face's Ta and bonding of its Mo to the face's N", "shortest_distances_Å": {"its Cl to the face's Ta": 2.41}, "height_of_its_Mo_above_the_undisturbed_layer's_highest_heavy_atom_Å": -1.0, "bader_charge_of_the_bound_molecule_e": -1.79, "binding_energy_eV": {"r²SCAN+rVV10": -7.97, "rev-vdW-DF2": -7.23, "optB88-vdW": -7.32, "spread": "0.74 eV (9%)"}, "vibrations": "estimated", "desorption": {"log10_prefactor_per_second_at_400_C": 19.6, "log10_rate_constant_per_second": {"r²SCAN+rVV10": [-55.8, -39.0, -28.3], "rev-vdW-DF2": [-48.7, -33.4, -23.8], "optB88-vdW": [-49.5, -34.1, -24.3], "spread": [7.1, 5.6, 4.5]}}}, "fastest_reaction_by_r²SCAN+rVV10_at_400_C": {"equation": "MoCl₅ → MoCl₄* + Cl*", "doubts": ["Some of these results are doubtful; see the notes after them."], "sort": "scission of its Mo–Cl bond", "reaction_energy_eV": {"r²SCAN+rVV10": -7.23, "rev-vdW-DF2": -6.09, "optB88-vdW": -6.38, "spread": "1.14 eV (16%)"}, "vibrations": "from the clean face and estimated", "notes_on_the_results": {"doubts": ["No barrier was found on the path to its product. By r²SCAN+rVV10 at 400 °C its product mostly falls back, so its rate rests on the assumed further step, and would be higher if that is quicker.", "That nothing hinders its way from the gas is the learned potential's finding alone."]}}, "log10_rate_of_the_fastest_reaction_per_site_per_second": {"r²SCAN+rVV10": [-7.1, -5.5, -4.5], "rev-vdW-DF2": [-11.0, -8.5, -7.0], "optB88-vdW": [-9.0, -7.0, -5.7], "spread": [3.9, 3.0, 2.5]}, "other_reactions": [{"equation": "MoCl₅ → its products* (Mo–Cl parted)", "doubts": ["Some of these results are doubtful; see the notes after them."], "r²SCAN+rVV10": {"reaction_energy_eV": -6.98}, "notes_on_the_results": {"doubts": ["No barrier was found.", "At 400 °C its product mostly falls back.", "That nothing hinders its way from the gas is the learned potential's finding alone."]}}]}, "SiO₂": {"note": "These take the layer as given, though r²SCAN+rVV10 doesn't show it to stay at 250 or 400 or 550 °C.", "cell": "1.45 nm², with 161 atoms in the slab and its layer, 1×1 k-points and a cutoff of 540 eV", "not_searched": ["The clean face's reaction MoCl₅ → MoCl₄* + Cl* wasn't searched here."], "whole_molecule": {"held_by": "bonding of its Mo to the face's O", "shortest_distances_Å": {"its Mo to the face's O": 2.37}, "height_of_its_Mo_above_the_undisturbed_layer's_highest_heavy_atom_Å": -2.2, "bader_charge_of_the_bound_molecule_e": -0.08, "binding_energy_eV": {"r²SCAN+rVV10": -1.16, "rev-vdW-DF2": -0.99, "optB88-vdW": -1.34, "HSE06-D3(BJ)": -1.22, "spread": "0.35 eV (30%)"}, "vibrations": "estimated", "desorption": {"log10_prefactor_per_second_at_400_C": 18.0, "log10_rate_constant_per_second": {"r²SCAN+rVV10": [7.3, 9.7, 11.2], "rev-vdW-DF2": [8.9, 10.9, 12.2], "optB88-vdW": [5.5, 8.3, 10.1], "HSE06-D3(BJ)": [6.7, 9.2, 10.8], "spread": [3.4, 2.6, 2.1]}}}, "fastest_reaction_by_r²SCAN+rVV10_at_400_C": {"equation": "O–H* + MoCl₅ → O–MoCl₄* + HCl", "sort": "exchange of its Cl with the face's O–H", "lengths_at_its_top_Å": {"O–H, parting": 1.52, "H–Cl, forming": 1.36, "Mo–O, forming": 1.9}, "barrier_eV": {"r²SCAN+rVV10": 1.03, "rev-vdW-DF2": 1.06, "optB88-vdW": 1.04, "HSE06-D3(BJ)": 1.06, "spread": "0.03 eV (3%)"}, "top_eV": {"r²SCAN+rVV10": -0.13, "rev-vdW-DF2": 0.07, "optB88-vdW": -0.31, "HSE06-D3(BJ)": -0.16, "spread": "0.38 eV (292%)"}, "vibrations": "calculated and from the clean face and estimated", "log10_prefactor_per_second_at_400_C": 13.2}, "log10_rate_of_the_fastest_reaction_per_site_per_second": {"r²SCAN+rVV10": [0.1, -0.1, -0.3], "rev-vdW-DF2": [-1.8, -1.6, -1.5], "optB88-vdW": [1.8, 1.2, 0.8], "HSE06-D3(BJ)": [0.4, 0.1, -0.1], "spread": [3.6, 2.8, 2.3]}, "other_reactions": [{"equation": "O–[C₅H₁₃O₂Si]* + MoCl₅ → O–MoCl₄* + [C₅H₁₃O₂Si]Cl, where the inhibitor's group is in square brackets", "r²SCAN+rVV10": {"top_eV": 1.29}}]}}, "comparison": {"about": "These are calculated steps on ideal slabs, and no forecast of whether or where a film grows, even where the methods agree. A rule that we built on such steps called 22 of 50 published cases of selective deposition rightly (44%), where always saying “no selectivity” gets 25. What follows comes from the same states as the rates above. The precursor's uptake is how often an empty site gains it for at least a second. Where the bound molecule stays that long, every collision is assumed to count, less any that a calculated saddle before that state turns back. Otherwise it's the collisions times the chance of its likeliest reaction that leaves its central atom there. It has a range where a product can fall back or carry that atom off, or where the whole molecule, if it ignored its neighbours, would fill most sites but leaves within a second, as the further step that uses that state up takes a second or no time. Where r²SCAN+rVV10 has a by-product leave within that second, its calculated exit is the further step, and gives no range. By our own criterion the inhibitor stays where a lone molecule takes the layer's form within 100 s at 100 Pa, and then can't return to the gas within a second. A form that loses an H to a metal, or an acidic one to a bare metallic nitride's N or a metal's adsorbed O (whose hop to the metal is assumed), stays instead unless it's over 0.2 eV uphill in free energy, with that H adsorbed or gone as H₂ at 0.1 Pa, and always where we lack the H's energy. The layer is then taken to be complete, unless heat removes one of its molecules, or takes one over the top of a scission on a metal (other than a β hydrogen's), within a second, which may only thin it, and the precursor then has no rate. Nor has it where a form that wouldn't last crosses such a top, or loses one of two fragments other than H, sooner than it returns to the gas. Otherwise, where no form stays the surface is taken to be clean, though a few molecules may still break there, and where only another form does, whose layer wasn't calculated, the precursor has no rate. A layer is full by our own cut-off on what a further molecule gains, and a missing molecule's site is as it was before the inhibitor came. Further bonds, cross-links and reactions of a molecule's leftover ligands are left out, and only a few sorts of loss were searched. A form that has given off a by-product is assumed not to return, though on a hydroxylated oxide it might, by taking a neighbouring OH's proton.", "the_inhibitor's_fate": {"TaN(100)": {"note": "These leave out its decomposition, which has no calculated rate.", "r²SCAN+rVV10": ["stays unless it decomposes", "stays unless it decomposes", "stays unless it decomposes"], "rev-vdW-DF2": ["stays unless it decomposes", "stays unless it decomposes", "stays unless it decomposes"], "optB88-vdW": ["stays unless it decomposes", "stays unless it decomposes", "stays unless it decomposes"]}, "SiO₂": {"r²SCAN+rVV10": ["reacts too slowly to stay", "reacts too slowly to stay", "reacts too slowly to stay"], "rev-vdW-DF2": ["reacts too slowly to stay", "reacts too slowly to stay", "reacts too slowly to stay"], "optB88-vdW": ["stays", "stays", "reacts too slowly to stay"], "HSE06-D3(BJ)": ["reacts too slowly to stay", "reacts too slowly to stay", "reacts too slowly to stay"], "ωB97M-V": ["reacts too slowly to stay", "reacts too slowly to stay", "reacts too slowly to stay"]}}, "log10_of_the_precursor's_uptake_on_TaN(100)_over_that_on_SiO₂": {"without the inhibitor": {"r²SCAN+rVV10": [1.0, 1.8, 2.2], "rev-vdW-DF2": [2.0, 2.5, 2.8], "optB88-vdW": [0.0, 0.4, 1.0], "spread": [2.0, 2.1, 1.8]}}, "at_400_C": {"the inhibitor": "By r²SCAN+rVV10, on TaN(100) the inhibitor stays unless it decomposes, and on SiO₂ it reacts too slowly to stay. On TaN(100) each of its molecules keeps a reactive group on its Si, whose further reactions are left out. On TaN(100) no rate is given for the layer's loss by heat or H₂. On SiO₂ the inhibitor would react in about 10^3.2 s, so a longer dose or a slightly lower barrier would leave some of it. By optB88-vdW, on SiO₂ it stays.", "without the inhibitor": "By r²SCAN+rVV10, on TaN(100) the precursor binds by 8.3 eV and stays, and is assumed to be taken up at every collision, which is an upper limit, as any barrier on its way in is left out. On TaN(100) the face has to rearrange to reach its bound state. On SiO₂ the precursor is taken up by reacting (O–H* + MoCl₅ → O–MoCl₄* + HCl), at about 10^2 s⁻¹. On SiO₂ that reaction may have an easier way than the one that is given, so the rate may be too low. Its calculated uptake is at least tenfold faster on TaN(100) by r²SCAN+rVV10 and rev-vdW-DF2, but within tenfold on the two by optB88-vdW. It's over 1 s⁻¹ on both by all 3 methods."}}, "run_times": {"about": "Measured hours of all the calculations that this pair draws on, most of which other records share. A card is a GPU.", "programs": ["dft", "dft", "PET-MAD-S 1.6.0", "simple-dftd3 1.7"], "r²SCAN+rVV10": {"core_hours": 4865.64}, "rev-vdW-DF2": {"core_hours": 168.2}, "optB88-vdW": {"core_hours": 177.67}, "HSE06-D3(BJ)": {"core_hours": 1.59, "card_hours": 0.29}, "ωB97M-V": {"core_hours": 0.5, "card_hours": 0.23}, "searches, and other runs": {"core_hours": 687.6, "card_hours": 0.19}}}